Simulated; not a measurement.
{"formula": "Na2ScPuTe4", "space_group": "P2/m", "property": "a calculation that gave no result", "of": {"calculation": "an absorption spectrum", "settings": {"gap": "HSE06", "wavelength": 589, "thickness": 500}}, "method": {"name": "an absorption spectrum, for the crystal as relaxed in r²SCAN+rVV10", "program": "dft"}, "notes": ["The remaining notes are on the crystal's structure and ground state.", "A partly filled 5f shell has several states in r²SCAN, and a calculation can end in one that is up to 0.1 eV per atom above the lowest, with another gap and another ranking of the magnetic orders.", "With moments on an open 5f shell, the gap in r²SCAN+rVV10 was typically one to two thirds of HSE06's in our tests, both without spin–orbit coupling, which may narrow them.", "r²SCAN+rVV10 can choose the wrong magnetic order, or give one to a crystal that really has none."], "caution": "The crystal's structure or ground state is in some doubt; see the notes after the results.", "structure": {"cell": {"a": 7.613, "b": 4.35, "c": 7.783, "beta": 108.73}, "sites": [["Na", "1a", 0, 0, 0], ["Na", "1e", 0.5, 0.5, 0], ["Sc", "1f", 0, 0.5, 0.5], ["Pu", "1g", 0.5, 0, 0.5], ["Te", "2m", 0.2278, 0, 0.7267], ["Te", "2n", 0.2393, 0.5, 0.2652]], "relaxed_in": "r²SCAN+rVV10", "starting_structure": "a calculated one from the Alexandria database"}, "ground_state": {"method": "r²SCAN+rVV10", "program": "dft", "energy_above_hull_meV_per_atom": 13, "magnetic_order": "antiferromagnetic"}, "notes_on_the_results": {"notes": ["It stopped with an error.", "The remaining notes are on the crystal's structure and ground state.", "The ground state's moments on plutonium are the spins alone, without the orbital moments that spin–orbit coupling brings. The real moments on plutonium, and their order, may be quite different, or they may vanish."]}, "run_times": {"this_calculation": ["The DFT code, check of an input that wasn't run, unfinished: 1 s on 16 vCPUs (Intel Xeon).", "r²SCAN+rVV10 single point with independent-particle optics (16 atoms, 105 k-points, 1 k-point for the optics, 60 empty bands, spin-polarised): 4.1 min on 16 vCPUs (AMD EPYC).", "Together these used 66 vCPU-minutes."]}}